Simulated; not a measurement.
{"formula": "MnPd2Au6", "space_group": "C2/m", "property": "magnetic moments under pressure", "method": {"name": "r²SCAN, from cells of slightly less and more volume with the shape and atoms relaxed, at 0 K", "program": "dft", "known_error": "In our tests of r²SCAN on three strongly magnetic metals, the net moment's fall with pressure was within 12% of the measured one in two of them, but three times too small in YFe₂, and in 29 crystals whose d ln m/d ln V was 1 or more, another meta-GGA found no magnetic order in half, and typically differed by a factor of two in the rest."}, "notes": ["The values leave out spin–orbit coupling.", "The remaining notes are on the crystal's structure and ground state.", "r²SCAN can give a metal moments that are too large, or that the real one lacks, and can choose the wrong order."], "structure": {"cell": {"a": 12.251, "b": 3.989, "c": 6.46, "beta": 108.32}, "sites": [["Mn", "2a", 0, 0, 0], ["Pd", "4i", 0.4463, 0, 0.6725], ["Au", "4i", 0.1081, 0, 0.6679], ["Au", "4i", 0.2206, 0, 0.3331], ["Au", "4i", 0.3392, 0, 0.9982]], "relaxed_in": "r²SCAN", "starting_structure": "a calculated one from the Alexandria database"}, "values": {"log_moment_slope_with_log_volume": 0.19, "hydrostatic_bulk_modulus_GPa": 154}, "ground_state": {"method": "r²SCAN", "program": "dft", "energy_above_hull_meV_per_atom": 7, "magnetic_order": "antiferromagnetic"}, "notes_on_the_results": {"notes": ["With 2% less and more volume (steps of 0.02 in ln V), and the shape and atoms relaxed, in the same magnetic order, the pressure changes by +3.25 and −2.90 GPa, which is a bulk modulus of 154 GPa. Each 1% of volume changes a by 0.37%, b by 0.28% and c by 0.35%, and the angles too.", "The integral of the spin density's size, which is 0.56 μB per atom, changes by −0.39% when squeezed and by +0.37% when stretched, so d ln m/d ln V is 0.19."]}, "run_times": {"this_property": ["r²SCAN relaxation in a fixed cell, 9 runs (18 atoms, 320 k-points, spin-polarised): from 38 s (1 step) to 2.0 min (3 steps) on 16 vCPUs, summing to 11 min."]}}